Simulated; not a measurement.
{"reaction": "[Zr(C₃H₂O₄)(OH)₂(H₂O)₄] + C₃H₄O₄ ⇌ [Zr(C₃H₂O₄)₂(H₂O)₄] + 2 H₂O", "what": "Exchange of hydroxide, oxide or water for C₃H₄O₄, to give Zr(IV) with 2 × malonate, at a net charge of 0", "ligand": {"name": "malonate", "as_a_neutral_molecule": "C₃H₄O₄", "SMILES_without_its_movable_protons,_and_with_its_donors_numbered": "[O-:1]C(=[O:2])CC([O-:3])=[O:4]"}, "about": "An equilibrium in water at 25 °C and infinite dilution, of the sort that decides what wet etches, cleans and polishes dissolve and keep in solution. A complex here has one central atom, and is given in its lowest form found, with whatever number of bound waters that has. Ions and ligands are crossed to fill series, so many of these species would really precipitate, polymerise or react further, or form too slowly to be seen, and none of that is considered.", "series": ["Exchange of hydroxide, oxide or water for C₃H₄O₄, to give M(IV) with 2 × malonate, at a net charge of 0", "Exchange of hydroxide, oxide or water for L, with a charge of 0, to give Zr(IV) with 2 × L, at a net charge of 0", "Exchange of hydroxide, oxide or water for C₃H₄O₄, to give Zr(IV) with n × malonate, at a net charge of 0", "Exchange of hydroxide, oxide or water for C₃H₄O₄, to give Zr(IV) with 2 × malonate, at a net charge of q"], "method": {"solvent": "There are two models of the water, both inside a continuum. The fuller one gives each solute 12 explicit outer waters, beyond any that are bound to its centre. The other has no outer waters. The continuum has no hydrogen bonds, and hydrates small or highly charged ions too weakly, so without outer waters a reaction that neutralises charge is often too favourable by many powers of ten.", "structures": "The learned potential OrbMol-v2, with a cheap continuum and corrections from DFT, searched the number of bound waters, the donors, the protons' places, the shape and the conformation. The lowest forms were then relaxed in B3LYP-D4 by PySCF, in C-PCM water with SMD's radii, with def2-SVP on H to F, def2-TZVP on heavier atoms (less the main groups' f functions), and diffuse functions on N, chalcogens and halogens. They were ranked by their free energy in ωB97M-V, the main method, less 8 kJ/mol for each bound water, which is our estimate of its gain from outer waters. The lowest was given outer waters, as were any close second and any likely form with one or two more bound waters, which may last only among outer ones. The lowest of those was then taken, by that method and the potential's vibrations, or by DFT's own where those were in doubt. It's used in every method. The model with no outer waters uses the form from which that cluster was begun, which needn't be its own lowest. Except under its clusters, a species is described below as it is with no outer waters.", "outer_waters": "The learned potential searched about 250 arrangements of the outer waters on that form, and B3LYP-D4 relaxed the whole of the likeliest cluster in which the solute keeps its protons and ligands. Its vibrations are from one-sided differences of DFT's forces, less the potential's estimate of their anharmonic error. A solute X has the chemical potential of X(H₂O)₁₂, less that of (H₂O)₁₂ at a twelfth of the liquid's concentration. One minimum so stands for the liquid's many arrangements. Bound waters may come off as it relaxes, which leaves more than 12 outer ones, and those further ones are subtracted at water's own chemical potential. The solute's conformation isn't searched again among the waters, so it may keep an inner hydrogen bond that they would really open. A free ligand, or an ion with only water's ligands, usually has the mean of two or three independent searches. Any CCSD(T) value with outer waters is ωB97M-V's, plus what CCSD(T) changes in the reaction without them, in which each proton is for this counted as H₃O⁺ less H₂O. There is none if a species has another form among the waters.", "free_energies": "All methods share the terms for nuclear motion: a rigid rotor with B3LYP-D4's unscaled harmonic vibrations, from differences of its forces, with Grimme's free-rotor entropy for modes under about 100 cm⁻¹. Small imaginary wavenumbers, which waters' nearly free turns often give, count as real. The terms include the spin's multiplicity and the symmetry number, which for a complex and its clusters is that of its donors on the nearest ideal polyhedron, halved if it's chiral and its ligand isn't. A linear complex has the whole molecule's, if that is larger. Other forms, conformers and orbital degeneracy aren't counted. Solutes are at 1 mol/L, and water is the pure liquid.", "stand_ins": "So it searched again, with a closed-shell element standing in for the centre, for the outer waters of [Zr(C₃H₂O₄)(OH)₂(H₂O)₃], and for the outer waters of [Zr(C₃H₂O₄)₂(H₂O)₄]. DFT relaxed both results with the real element, and the second was taken if it was clearly lower or a new form.", "open_forms": "Where one of the free ligand's lowest forms was closed by a hydrogen bond from an acidic OH, its open conformers were searched too, and the lowest was also given outer waters, unless it lay far higher.", "energies": "Final energies are single points by PySCF, in the def2-TZVPD basis with density fitting, in SMD's continuum of water at 25 °C, with SMD18's radii for Br and I and at least 2 Å for each metal. Elements past Kr have def2's scalar-relativistic core potentials, and there is no other relativity, no spin–orbit coupling and no counterpoise correction. The second continuum is C-PCM, with 1.2 times the van der Waals radii (1.32 Å for H, and at least 2.4 Å for metals) and no surface tensions. The values in a vacuum are on the same structures. There most ions with two or more negative charges don't bind their last electrons, which only the basis holds in. ", "water": "With outer waters, a water molecule's chemical potential is the step from (H₂O)₁₂ to (H₂O)₁₃, by the means of about 16 searches of each. Without them, it's that of one molecule in the continuum, at 55.34 mol/L.", "properties": "Charges, spins and Wiberg's bond orders are of ωB97M-V's orbitals in SMD, in intrinsic atomic orbitals that are built on the free atoms' Hartree–Fock orbitals. The frontier levels are that calculation's too, where the lowest empty one is often a diffuse state, and the dipole is about the centre of mass.", "tests": "Of 464 species that were searched again with twice the starts, 13 came out over 14 kJ/mol lower with outer waters, which is 2.5 powers of ten in a constant, and 13 as much higher. The largest fall was 25 kJ/mol. Of 925 searches of outer waters on ions that had several, 1 ended over 25 kJ/mol above their middle one, or the lower of two. Such a stray is left out, but wouldn't be noticed in a complex with a ligand, which nearly always has only one. In 189 reactions with no outer waters, ωB97M-V/def2-QZVPPD was 2.9 kJ/mol from the main method on average (4.2% of their free energies' mean size). In 189 reactions with no outer waters, ωB97M-V by Psi4 was 0.9 kJ/mol from the main method on average (1.3% of their free energies' mean size).", "runs": "The runs below include those on rival forms, whose warnings needn't apply to the forms that are used."}, "results": [{"model": "with 12 outer waters", "equation": "[Zr(C₃H₂O₄)(OH)₂(H₂O)₄] + C₃H₄O₄ ⇌ [Zr(C₃H₂O₄)₂(H₂O)₄] + 2 H₂O", "known_error": "We found too few measured constants of this sort to check it. As a rough guide, this is the check of our binding constants. Against 553 binding constants that were measured, or follow from measured constants, ωB97M-V's values with 12 outer waters were 2.5 powers of ten off on average (50% of their mean size), with a mean error of +1.8.", "scatter": "Independent searches of one solute's outer waters scatter by about 6 kJ/mol, which here is a standard deviation of about 1.5 in the value.", "log₁₀ K of exchange": {"ωB97M-V": 8.1, "PBE0-D3(BJ)": 8.0, "r²SCAN-D4": 7.1}, "agreement": "The 3 methods agree in sign, and span 1.0, or 12% of ωB97M-V's value. They share the structures and the model of the water, whose errors aren't in that spread."}, {"model": "with no outer waters", "equation": "[Zr(C₃H₂O₄)(OH)₂(H₂O)₃] + C₃H₄O₄ ⇌ [Zr(C₃H₂O₄)₂(H₂O)₄] + H₂O", "known_error": "We found too few measured constants of this sort to check it. As a rough guide, this is the check of our binding constants. Against 553 binding constants that were measured, or follow from measured constants, ωB97M-V's values with no outer waters were 9.3 powers of ten off on average (185% of their mean size), with a mean error of +9.3.", "log₁₀ K of exchange": {"ωB97M-V": 5.3, "PBE0-D3(BJ)": 4.6, "r²SCAN-D4": 5.0, "LC-ωPBE-D3(BJ)": 5.3}, "agreement": "The 4 methods agree in sign, and span 0.7, or 13% of ωB97M-V's value. They share the structures and the model of the water, whose errors aren't in that spread.", "in_another_continuum": {"ωB97M-V in C-PCM": 3.5}}], "free_energy's_parts_kJ_per_mol": {"ωB97M-V energy in a vacuum": 11.8, "ωB97M-V SMD solvation": -78.7, "B3LYP-D4 nuclear motion, with spin and symmetry": 36.6, "total with no outer waters": -30.3, "ωB97M-V change to the model with outer waters": -15.8, "total with 12 outer waters": -46.1}, "species": [{"species": "[Zr(C₃H₂O₄)(OH)₂(H₂O)₃]", "spin": "singlet", "coordination_number": 7, "shape": "distorted pentagonal bipyramidal", "opposite_each_other": ["H₂O and OH"], "bonds_to_the_centre": [{"donor": "carboxyl O of C₃H₂O₄", "B3LYP-D4_lengths_Å": [2.148, 2.151], "ωB97M-V_bond_orders": [0.49, 0.51]}, {"donor": "OH", "B3LYP-D4_lengths_Å": [1.988, 2.038], "ωB97M-V_bond_orders": [0.89, 0.78]}, {"donor": "H₂O", "B3LYP-D4_lengths_Å": [2.312, 2.358, 2.36], "ωB97M-V_bond_orders": [0.31, 0.29, 0.29]}], "ωB97M-V_charges_e": {"Zr": 1.74, "C₃H₂O₄": -1.33, "H₂O, on average": 0.17, "OH, on average": -0.47}, "most_positive_proton": {"on": "O", "ωB97M-V_charge_e": 0.441, "B3LYP-D4_bond_length_Å": 0.971}, "ωB97M-V_levels_eV": {"highest filled": -10.042, "lowest empty": 0.555}, "ωB97M-V_dipole_D": 22.19, "ωB97M-V_SMD_solvation_energy_kJ_per_mol": -264.5, "B3LYP-D4_zero_point_energy_kJ_per_mol": 399.5, "symmetry_number": 0.5, "searched": {"relaxations by the learned potential": 660, "constitutions ranked by DFT": 89, "forms that DFT began to relax": 12}, "other_forms": [{"form": "[Zr(C₃H₂O₄)(OH)₂(H₂O)₂]", "spin": "singlet", "shape": "octahedral", "donors": {"carboxyl O of C₃H₂O₄": 2, "OH": 2, "H₂O": 2}, "free_energy_above_it_with_no_outer_waters_kJ_per_mol": {"ωB97M-V": -7.6, "PBE0-D3(BJ)": -13.6, "r²SCAN-D4": -7.3, "LC-ωPBE-D3(BJ)": -13.6}}, {"form": "[Zr(C₃H₃O₄)(OH)₃(H₂O)₂]", "spin": "singlet", "shape": "octahedral", "donors": {"carboxyl O of C₃H₃O₄": 1, "OH": 3, "H₂O": 2}, "the_ligands'_movable_protons_are_on": {"carboxyl O": 1}, "free_energy_above_it_with_no_outer_waters_kJ_per_mol": {"ωB97M-V": 10.0, "PBE0-D3(BJ)": 4.3, "r²SCAN-D4": 7.5, "LC-ωPBE-D3(BJ)": 8.0}}], "forms_compared_with_outer_waters": {"about": "Each is from its own search, and as DFT left it. Their free energies are by ωB97M-V and the learned potential's vibrations, and are unsure by about 10 kJ/mol. ", "forms": [{"form": "[Zr(C₃H₂O₄)(OH)₂(H₂O)₄]", "spin": "singlet", "shape": "dodecahedral", "donors": {"carboxyl O of C₃H₂O₄": 2, "H₂O": 4, "OH": 2}, "free_energy_kJ_per_mol": 0}, {"form": "[Zr(C₃H₂O₄)(OH)₂(H₂O)₂]", "spin": "singlet", "shape": "octahedral", "donors": {"carboxyl O of C₃H₂O₄": 2, "OH": 2, "H₂O": 2}, "free_energy_kJ_per_mol": 4}, {"form": "[Zr(C₃H₂O₄)(OH)₂(H₂O)₃]", "spin": "singlet", "shape": "capped trigonal prismatic", "donors": {"carboxyl O of C₃H₂O₄": 2, "H₂O": 3, "OH": 2}, "free_energy_kJ_per_mol": 19}]}, "its_clusters_with_outer_waters": [{"its_form_in_this_cluster": {"form": "[Zr(C₃H₂O₄)(OH)₂(H₂O)₄]", "spin": "singlet", "shape": "dodecahedral", "donors": {"carboxyl O of C₃H₂O₄": 2, "H₂O": 4, "OH": 2}}, "hydrogen_bonds_given_to_the_outer_waters": 7, "hydrogen_bonds_taken_from_them": 6, "ωB97M-V_charge_on_them_e": 0.05, "B3LYP-D4_bonds_to_the_centre_Å": {"carboxyl O of C₃H₂O₄": [2.172, 2.238], "OH": [2.059, 2.124], "H₂O": [2.232, 2.355, 2.364, 2.402]}, "ωB97M-V_chemical_potential_less_that_with_no_outer_waters_kJ_per_mol": -24.4}]}, {"species": "C₃H₄O₄", "spin": "singlet", "the_ligands'_movable_protons_are_on": {"carboxyl O": 2}, "most_positive_proton": {"on": "O", "ωB97M-V_charge_e": 0.434, "B3LYP-D4_bond_length_Å": 0.977}, "ωB97M-V_most_negative_donor's_charge_e": -0.59, "ωB97M-V_levels_eV": {"highest filled": -10.992, "lowest empty": 0.852}, "ωB97M-V_dipole_D": 4.01, "ωB97M-V_SMD_solvation_energy_kJ_per_mol": -56.5, "B3LYP-D4_zero_point_energy_kJ_per_mol": 200.4, "symmetry_number": 1, "searched": {"relaxations by the learned potential": 352, "constitutions ranked by DFT": 2, "forms that DFT began to relax": 8}, "other_forms": [{"form": "C₃H₄O₄", "spin": "singlet", "the_ligands'_movable_protons_are_on": {"carboxyl O": 2}, "conformation": "closed by a hydrogen bond from an acidic OH to another of its oxygens", "free_energy_above_it_with_no_outer_waters_kJ_per_mol": {"ωB97M-V": -3.6, "PBE0-D3(BJ)": -7.9, "r²SCAN-D4": -8.0, "LC-ωPBE-D3(BJ)": -5.3}}], "forms_compared_with_outer_waters": {"about": "Each is from its own search, and as DFT left it. Their free energies are by ωB97M-V and the learned potential's vibrations, and are unsure by about 10 kJ/mol. ", "forms": [{"form": "C₃H₄O₄", "spin": "singlet", "the_ligands'_movable_protons_are_on": {"carboxyl O": 2}, "free_energy_kJ_per_mol": 0}, {"form": "C₃H₄O₄", "spin": "singlet", "the_ligands'_movable_protons_are_on": {"carboxyl O": 2}, "conformation": "closed by a hydrogen bond from an acidic OH to another of its oxygens", "free_energy_kJ_per_mol": 7}]}, "its_clusters_with_outer_waters": [{"hydrogen_bonds_given_to_the_outer_waters": 2, "hydrogen_bonds_taken_from_them": 4, "ωB97M-V_charge_on_them_e": 0.11, "ωB97M-V_chemical_potential_less_that_with_no_outer_waters_kJ_per_mol": 4.6}, {"hydrogen_bonds_given_to_the_outer_waters": 2, "hydrogen_bonds_taken_from_them": 5, "ωB97M-V_charge_on_them_e": 0.05, "ωB97M-V_chemical_potential_less_that_with_no_outer_waters_kJ_per_mol": -3.6}, {"hydrogen_bonds_given_to_the_outer_waters": 2, "hydrogen_bonds_taken_from_them": 3, "ωB97M-V_charge_on_them_e": 0.13, "ωB97M-V_chemical_potential_less_that_with_no_outer_waters_kJ_per_mol": 4.9}]}, {"species": "[Zr(C₃H₂O₄)₂(H₂O)₄]", "spin": "singlet", "coordination_number": 8, "shape": "square antiprismatic", "bonds_to_the_centre": [{"donor": "carboxyl O of C₃H₂O₄", "B3LYP-D4_lengths_Å": [2.105, 2.122, 2.132, 2.137], "ωB97M-V_bond_orders": [0.58, 0.54, 0.53, 0.53]}, {"donor": "H₂O", "B3LYP-D4_lengths_Å": [2.304, 2.31, 2.327, 2.359], "ωB97M-V_bond_orders": [0.33, 0.33, 0.33, 0.3]}], "ωB97M-V_charges_e": {"Zr": 1.76, "C₃H₂O₄, on average": -1.26, "H₂O, on average": 0.19}, "most_positive_proton": {"on": "O", "ωB97M-V_charge_e": 0.441, "B3LYP-D4_bond_length_Å": 0.972}, "ωB97M-V_levels_eV": {"highest filled": -10.08, "lowest empty": 0.497}, "ωB97M-V_dipole_D": 29.24, "ωB97M-V_SMD_solvation_energy_kJ_per_mol": -368.9, "B3LYP-D4_zero_point_energy_kJ_per_mol": 546.1, "symmetry_number": 1.0, "searched": {"relaxations by the learned potential": 308, "constitutions ranked by DFT": 32, "forms that DFT began to relax": 9}, "other_forms": [{"form": "[Zr(C₃H₂O₄)₂(H₂O)₃]", "spin": "singlet", "shape": "capped trigonal prismatic", "donors": {"carboxyl O of C₃H₂O₄": 4, "H₂O": 3}, "free_energy_above_it_with_no_outer_waters_kJ_per_mol": {"ωB97M-V": -4.0, "PBE0-D3(BJ)": -11.8, "r²SCAN-D4": -4.2, "LC-ωPBE-D3(BJ)": -10.4}}, {"form": "[Zr(C₃H₂O₄)(C₃H₃O₄)(OH)(H₂O)₃]", "spin": "singlet", "shape": "pentagonal bipyramidal", "donors": {"carboxyl O of C₃H₃O₄": 1, "carboxyl O of C₃H₂O₄": 2, "H₂O": 3, "OH": 1}, "the_ligands'_movable_protons_are_on": {"carboxyl O": 1}, "free_energy_above_it_with_no_outer_waters_kJ_per_mol": {"ωB97M-V": 11.3, "PBE0-D3(BJ)": 4.7, "r²SCAN-D4": 7.9, "LC-ωPBE-D3(BJ)": 9.4}}], "B3LYP-D4_harmonic_wavenumbers_cm⁻¹": "66i 20 33 36 48 65 72 83 98 110 136 145 166 174 186 189 202 208 221 230 235 243 251 258 270 293 298 314 320 328 349 375 394 402 413 429 444 449 455 538 552 589 619 623 630 649 651 714 716 793 800 957 965 969 973 984 988 1172 1177 1297 1297 1318 1321 1374 1382 1386 1421 1555 1556 1557 1567 1633 1637 1655 1673 3040 3048 3156 3162 3726 3729 3741 3744 3807 3811 3824 3828", "B3LYP-D4_atoms_Å": "Zr 0.000 0.000 0.000; O -1.909 0.887 0.336; C -2.362 2.069 0.618; O -3.569 2.307 0.711; C -1.345 3.182 0.804; C -0.074 2.801 1.547; O 0.465 1.658 1.267; O 0.425 3.583 2.362; H -1.028 3.482 -0.212; H -1.816 4.048 1.281; O 0.154 1.447 -1.521; C 1.070 2.210 -2.032; O 0.809 3.303 -2.537; C 2.493 1.680 -2.051; C 2.961 0.894 -0.836; O 2.103 0.116 -0.258; O 4.136 0.974 -0.468; H 3.194 2.496 -2.259; H 2.543 0.976 -2.903; O -1.547 -1.671 0.615; O -1.126 -0.757 -1.869; O 0.599 -0.784 2.082; O 0.864 -2.108 -0.473; H -2.396 -1.238 0.814; H -1.340 -2.225 1.386; H -1.230 -1.711 -2.014; H -0.830 -0.371 -2.710; H 1.164 -0.169 2.579; H 1.004 -1.664 2.158; H 1.798 -2.236 -0.241; H 0.398 -2.931 -0.250", "forms_compared_with_outer_waters": {"about": "Each is from its own search, and as DFT left it. Their free energies are by ωB97M-V and the learned potential's vibrations, and are unsure by about 10 kJ/mol. ", "forms": [{"form": "[Zr(C₃H₂O₄)₂(H₂O)₄]", "spin": "singlet", "shape": "square antiprismatic", "donors": {"carboxyl O of C₃H₂O₄": 4, "H₂O": 4}, "free_energy_kJ_per_mol": 0}, {"form": "[Zr(C₃H₂O₄)₂(H₂O)₃]", "spin": "singlet", "shape": "capped trigonal prismatic", "donors": {"carboxyl O of C₃H₂O₄": 4, "H₂O": 3}, "free_energy_kJ_per_mol": 7}]}, "its_clusters_with_outer_waters": [{"hydrogen_bonds_given_to_the_outer_waters": 6, "hydrogen_bonds_taken_from_them": 6, "ωB97M-V_charge_on_them_e": 0.21, "B3LYP-D4_bonds_to_the_centre_Å": {"carboxyl O of C₃H₂O₄": [2.126, 2.127, 2.177, 2.178], "H₂O": [2.231, 2.238, 2.329, 2.37]}, "ωB97M-V_chemical_potential_less_that_with_no_outer_waters_kJ_per_mol": -47.3}], "the_first_cluster's_B3LYP-D4_atoms_Å": "Zr 0.000 0.000 0.000; O -2.028 0.616 -0.172; C -2.701 1.713 -0.112; O -3.938 1.734 -0.207; C -1.931 3.009 0.059; C -0.803 2.937 1.076; O -0.066 1.888 1.083; O -0.616 3.887 1.856; H -1.462 3.226 -0.916; H -2.614 3.829 0.301; O 0.455 1.347 -1.583; C 1.240 2.356 -1.782; O 0.990 3.227 -2.621; C 2.539 2.454 -0.992; C 2.657 1.667 0.295; O 2.089 0.508 0.340; O 3.330 2.110 1.238; H 2.777 3.511 -0.816; H 3.327 2.061 -1.661; O -1.379 -1.821 0.630; O -0.764 -0.939 -1.989; O 0.278 -0.451 2.174; O 1.216 -1.836 -0.357; H -2.093 -1.583 1.301; H -0.903 -2.576 1.011; H -1.595 -1.475 -1.959; H -0.121 -1.451 -2.503; H 1.009 0.055 2.634; H 0.314 -1.398 2.509; H 1.977 -2.013 0.262; H 0.805 -2.700 -0.619; O 0.317 -2.873 3.186; H 0.558 -3.623 2.586; H -0.601 -3.051 3.508; O 0.067 -4.185 -0.997; H 0.394 -4.654 -1.781; H -0.890 -4.087 -1.133; O -1.805 0.655 3.714; H -1.095 0.245 3.170; H -1.822 0.131 4.529; O 0.997 -4.931 1.533; H 0.675 -4.733 0.626; H 1.962 -4.969 1.451; O -3.336 -1.252 2.286; H -3.073 -0.414 2.719; H -4.025 -1.048 1.601; O -3.061 -2.324 -1.462; H -3.203 -3.222 -1.799; H -2.547 -2.425 -0.629; O 0.174 2.698 4.274; H 0.028 3.223 3.454; H -0.555 2.043 4.236; O 2.145 0.926 3.496; H 1.527 1.620 3.835; H 2.657 1.351 2.770; O 3.343 -1.798 1.270; H 3.182 -1.898 2.238; H 3.171 -0.849 1.104; O -2.290 -3.177 3.988; H -2.781 -2.585 3.375; H -2.675 -4.056 3.856; O -4.965 -0.810 0.133; H -4.460 -1.369 -0.492; H -4.650 0.106 -0.059; O 2.768 -1.800 4.018; H 2.586 -0.837 3.990; H 1.885 -2.215 3.915"}], "run_times": ["a search by a learned potential (OrbMol-v2, with a cheap continuum), with single points by B3LYP-D4 in C-PCM water in PySCF (29 atoms): 404 s on 16 vCPUs (AMD EPYC).", "relaxation of the likeliest forms by B3LYP-D4 in C-PCM water, in PySCF, 3 runs (23 to 26 atoms): 191 to 1,211 s each on 8 vCPUs (AMD EPYC).", "a search by a learned potential (OrbMol-v2, with a cheap continuum), with single points and forces by B3LYP-D4 in C-PCM water in PySCF, 3 runs (29 to 37 atoms): 626 to 1,403 s each on 16 vCPUs (AMD EPYC).", "a search by a learned potential (OrbMol-v2, with a cheap continuum), with single points by B3LYP-D4 in C-PCM water in PySCF, 2 runs (3 to 11 atoms): 18 to 197 s each on 8 vCPUs (AMD EPYC).", "relaxation of the likeliest forms by B3LYP-D4 in C-PCM water, in PySCF, 3 runs (3 to 11 atoms): 17 to 144 s each on 4 vCPUs (AMD EPYC).", "vibrations by B3LYP-D4 in C-PCM water, in PySCF, 3 runs (3 to 11 atoms): 5 to 209 s each on 4 vCPUs (AMD EPYC).", "def2-TZVPD single points in PySCF, in four functionals in SMD water, and in ωB97M-V also in C-PCM and a vacuum, 11 runs (3 to 23 atoms): 11 to 1,134 s each on 4 vCPUs (AMD EPYC, Intel Xeon).", "def2-TZVPD single points in PySCF, in four functionals in SMD water, and in ωB97M-V also in C-PCM and a vacuum, 5 runs (26 to 31 atoms): 461 to 1,426 s each on 8 vCPUs (AMD EPYC).", "vibrations by B3LYP-D4 in C-PCM water, in PySCF, 4 runs (20 to 28 atoms): 544 to 1,936 s each on 16 vCPUs (AMD EPYC).", "a search for forms with more bound waters by a learned potential (OrbMol-v2, with a cheap continuum), with single points by B3LYP-D4 in C-PCM water in PySCF (26 atoms): 89 s on 8 vCPUs (Intel Xeon).", "a search of outer waters by a learned potential (OrbMol-v2, with a cheap continuum), 11 runs (47 to 67 atoms): 616 to 2,089 s each on 32 vCPUs (AMD EPYC, Intel Xeon).", "relaxation with outer waters by B3LYP-D4 in C-PCM water, in PySCF, 10 runs (47 to 59 atoms): 398 to 1,428 s each on 16 vCPUs (AMD EPYC, Intel Xeon).", "a search of outer waters by a learned potential (OrbMol-v2, with a cheap continuum), with a closed-shell stand-in for the centre, 5 runs (56 to 67 atoms): 872 to 2,110 s each on 32 vCPUs (AMD EPYC, Intel Xeon).", "def2-TZVPD single points in PySCF, in three functionals in SMD water, 3 runs (56 to 62 atoms): 1,082 to 1,460 s each on 32 vCPUs (AMD EPYC).", "relaxation with outer waters by B3LYP-D4 in C-PCM water, in PySCF, 6 runs (62 to 67 atoms): 736 to 2,473 s each on 32 vCPUs (AMD EPYC, Intel Xeon).", "vibrations with outer waters by B3LYP-D4 in C-PCM water, in PySCF, 12 runs (47 to 67 atoms): 1,729 to 4,573 s each on 32 vCPUs (AMD EPYC, Intel Xeon).", "a search by a learned potential (OrbMol-v2, with a cheap continuum), with single points and forces by B3LYP-D4 in C-PCM water in PySCF (11 atoms): 156 s on 8 vCPUs (AMD EPYC).", "def2-TZVPD single points in PySCF, in three functionals in SMD water, 6 runs (47 atoms): 655 to 1,094 s each on 16 vCPUs (AMD EPYC, Intel Xeon).", "relaxation of the likeliest forms by B3LYP-D4 in C-PCM water, in PySCF (34 atoms): 1,685 s on 16 vCPUs (AMD EPYC).", "def2-TZVPD single points in PySCF, in four functionals in SMD water, and in ωB97M-V also in C-PCM and a vacuum (34 atoms): 1,007 s on 16 vCPUs (AMD EPYC).", "vibrations by B3LYP-D4 in C-PCM water, in PySCF, 2 runs (31 atoms): 890 to 1,424 s each on 32 vCPUs (AMD EPYC, Intel Xeon).", "def2-TZVPD single points in PySCF, in three functionals in SMD water, 2 runs (64 to 67 atoms): 732 to 1,160 s each on 60 vCPUs (AMD EPYC, Intel Xeon)."]}